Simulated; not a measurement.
{"formula": "AgCuF3", "space_group": "C2/c", "property": "relaxed structure and formation energy", "method": {"name": "r²SCAN", "program": "dft", "known_error": "On oxides and halides in our tests, it missed measured formation enthalpies by 0.07 eV per atom and volumes by 1% on average. Its competing phases and elements may have used any of our builds. Put on one zero, their energies agreed within 0.13 meV per atom in nine of ten, but about one magnetic run in fifty ended in another state."}, "notes": ["A learned potential took the relaxation's first steps, and DFT finished it. No distortion of lower symmetry was looked for, except any that an order of spins or orbitals brings, so the crystal may be unstable against one.", "The hull is built from a list of measured and predicted phases of these elements, in the same method. Most of those were relaxed by a learned potential and then loosely by DFT, which in a few left the potential's cell as it was.", "In our tests the cohesive energies of 22 transition metals missed by 0.4 eV per atom on average, and a compound carries its elements' errors in proportion.", "A label such as F1 counts that element's sites, in the structure's order.", "The formation energy is relative to fcc Ag, fcc Cu and F₂ molecules.", "Its gap is called direct or indirect in the zone of the magnetic cell, which is twice as large as the crystal's primitive cell and folds its bands.", "r²SCAN can choose the wrong magnetic order, or give one to a crystal that really has none."], "caution": "Some of these results are doubtful; see the notes after them.", "values": {"formation_energy_eV_per_atom": -1.577, "energy_above_hull_meV_per_atom": 0, "cohesive_energy_eV_per_atom": 3.46, "band_gap_eV": 1.34, "gap_is_direct": false, "least_direct_gap_eV": 1.4, "density_g_per_cm3": 6.08, "volume_Å3_per_atom": 12.47, "magnetic_order": "antiferromagnetic", "kind_of_order_is_decided_in_this_method": false, "net_moment_μB_per_formula_unit": 0.0, "dimensions_of_bonding": 3, "is_polar": false, "nearest_neighbours_Å": {"Cu–F": 1.89, "Ag–F": 2.38}, "neighbours": {"Ag": "7 F (2 at 2.38, 3 at 2.56 and 2 at 2.80 Å) [2 more F at 3.08 Å]", "Cu": "6 F (2 at 1.89, 2 at 1.95 and 2 at 2.26 Å) [CuF₆ octahedron, uneven bonds, angles 86 to 94°]", "F1": "2 Cu at 1.95 Å (162° apart) and 3 Ag (1 at 2.56 and 2 at 2.80 Å)", "F2": "2 Cu at 1.89 and 2.26 Å and 2 Ag at 2.38 and 2.56 Å"}, "shortest_distances_of_other_pairs_Å": {"Ag–Cu": 3.37, "Cu–Cu": 3.85, "Ag–Ag": 3.85}, "lowest_mixture_of_other_formulas": [{"formula": "Ag2CuF4", "space_group": "P2_1/c", "share_of_atoms": 0.7, "formation_energy_eV_per_atom": -1.465, "structure_is_from": "our own calculations"}, {"formula": "CuF2", "space_group": "P2_1/c", "share_of_atoms": 0.3, "formation_energy_eV_per_atom": -1.833, "structure_is_from": "the Materials Project"}], "energy_above_that_mixture_meV_per_atom": -2}, "structure": {"cell": {"a": 9.457, "b": 5.813, "c": 5.581, "beta": 125.6}, "sites": [["Ag", "4e", 0, 0.2423, 0.25], ["Cu", "4c", 0.25, 0.25, 0], ["F", "4e", 0, 0.8016, 0.25], ["F", "8f", 0.2303, 0.4208, 0.694]], "relaxed_in": "r²SCAN", "before_relaxation": {"source": "a calculated one from the Materials Project", "space_group": "R-3c", "cell": {"a": 5.591, "c": 13.408}, "sites": [["Ag", "6a", 0, 0, 0.25], ["Cu", "6b", 0, 0, 0], ["F", "18e", 0.432, 0, 0.25]]}}, "notes_on_the_results": {"notes": ["The crystal's relaxation began in space group R-3c with 10 atoms in the primitive cell, and didn't keep that symmetry.", "Through its 7 F, Ag shares edges with 4 Ag and 6 Cu, and corners with 2 Ag and 2 Cu. Through its 6 F, Cu shares edges with 6 Ag, and corners with 2 Ag and 6 Cu (Cu–F–Cu 152 to 162°).", "Another structure of this formula, one from the Materials Project in space group P-1, lies 1 meV per atom below the crystal, which counts as a tie, and has nearly the same volume.", "The magnetic order is undecided, since the states that were compared may fill their orbitals differently.", "Against the structure on which the magnetic orders were first compared, the lowest one's relaxation strains the crystal by up to 4.0% and shifts atoms by up to 0.28 Å.", "Without a U, the gap in r²SCAN of a compound with moments on an open d shell can be several times too narrow."]}, "run_times": {"relaxation_and_ground_state": ["r²SCAN single point, 7 runs (10 atoms): from 6 s (6×6×6 k-mesh, light settings) to 17 s (8×8×8 k-mesh, spin-polarised, light settings) on 4 vCPUs (AMD EPYC), summing to 82 s.", "r²SCAN single point, 13 runs (spin-polarised): from 9 s (20 atoms, 108 k-points, light settings) to 53 s (40 atoms, 128 k-points, light settings) on 16 vCPUs (AMD EPYC), summing to 4.0 min.", "r²SCAN relaxation, 3 runs (spin-polarised): from 12 s (10 atoms, 7×7×7 k-mesh, 5 steps) to 47 s (20 atoms, 72 k-points, 14 steps) on 16 vCPUs (AMD EPYC), summing to 97 s.", "r²SCAN single point with band energies, 2 runs (20 atoms, 392 k-points, spin-polarised): 53 s (bands at 47 k-points) and 56 s (bands at 98 k-points) on 16 vCPUs (AMD EPYC).", "Together these used 2.1 vCPU-hours."]}}